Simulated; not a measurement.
{"series": "Ions by the loss of F from MnOₙF, in the gas", "what_changes": "the number of O ligands, n", "about": "These values are gathered from the members' own records, and the series may have further members that aren't given here. A pair of members is compared in the methods that have both. The methods disagree on it if two put it in opposite orders, each by more than any stated margin, and it's otherwise too close to tell if one is within that margin. Signs are counted likewise. A percentage is null where the mean size is within the margin. Agreement between methods doesn't show that they're right.", "quantities": [{"quantity": "the threshold at 0 K of dissociative attachment, with the electron on what is lost, in eV", "methods_and_checks": ["A threshold is the least energy that an electron has to bring for the parts at rest, with no barrier or resonance calculated, and a negative one means that the step gives out energy. Single points in PySCF, in a triple-zeta basis with diffuse functions (quadruple zeta for CCSD(T)), on ωB97X-D3(BJ) structures, with a shared spin–orbit shift and, unless the value is vertical, zero-point energy. A member may never have been made. Each ion has the lowest form that any start reached. Other isomers weren't searched for, and may lie lower. Thresholds of attachment aren't checked against measurements."], "members": [{"member": "e⁻ + MnF → Mn + F⁻", "ωB97M-V": 1.07, "PBE0-D3(BJ)": 1.52, "r²SCAN-D4": 1.88, "B2GP-PLYP-D3(BJ)": 1.15, "CCSD(T)": 1.27}, {"member": "e⁻ + MnOF → MnO + F⁻", "note": "In ωB97M-V, MnOF is a mixture of spins (⟨S²⟩ is 6.76, against 6.00 for a pure quintet), and no energy is corrected for that.", "ωB97M-V": 1.6, "PBE0-D3(BJ)": 1.5, "r²SCAN-D4": 1.34, "B2GP-PLYP-D3(BJ)": 1.71, "CCSD(T)": 1.53}, {"member": "e⁻ + MnO2F → MnO2 + F⁻", "note": "The methods disagree on the spin of MnO2F: the singlet is lower in B2GP-PLYP-D3(BJ), by up to 0.84 eV. The relaxed MnO2F is taken as the triplet in every method. CCSD(T) is unsure, since its triples move it by 0.64 eV for this value. Its own record has more doubts.", "ωB97M-V": 0.92, "PBE0-D3(BJ)": 0.98, "r²SCAN-D4": 1.39, "B2GP-PLYP-D3(BJ)": 1.39, "CCSD(T)": 1.26}], "agreement": {"margin": 0.05, "all methods": {"on_each_member's_sign": {"agree": 3, "disagree": 0}, "on_each_pair's_order": {"agree": 0, "disagree": 2, "too_close_to_tell": 1}}, "PBE0-D3(BJ) against ωB97M-V": {"on_each_member's_sign": {"agree": 3, "disagree": 0}, "on_each_pair's_order": {"agree": 2, "disagree": 0, "too_close_to_tell": 1}, "mean_difference": 0.137, "mean_absolute_difference_as_percent_of_the_mean_size": 17.0, "mean_absolute_difference_in_changes_between_members_as_percent_of_their_mean_size": 80.9}, "r²SCAN-D4 against ωB97M-V": {"on_each_member's_sign": {"agree": 3, "disagree": 0}, "on_each_pair's_order": {"agree": 1, "disagree": 1, "too_close_to_tell": 1}, "mean_difference": 0.34, "mean_absolute_difference_as_percent_of_the_mean_size": 42.9, "mean_absolute_difference_in_changes_between_members_as_percent_of_their_mean_size": 157.4}, "B2GP-PLYP-D3(BJ) against ωB97M-V": {"on_each_member's_sign": {"agree": 3, "disagree": 0}, "on_each_pair's_order": {"agree": 2, "disagree": 1}, "mean_difference": 0.22, "mean_absolute_difference_as_percent_of_the_mean_size": 18.4, "mean_absolute_difference_in_changes_between_members_as_percent_of_their_mean_size": 57.4}, "CCSD(T) against ωB97M-V": {"on_each_member's_sign": {"agree": 3, "disagree": 0}, "on_each_pair's_order": {"agree": 2, "disagree": 0, "too_close_to_tell": 1}, "mean_difference": 0.157, "mean_absolute_difference_as_percent_of_the_mean_size": 17.0, "mean_absolute_difference_in_changes_between_members_as_percent_of_their_mean_size": 60.3}}}, {"quantity": "the threshold at 0 K of dissociative ionisation, in eV", "methods_and_checks": ["A threshold is the least energy that an electron has to bring for the parts at rest, with no barrier or resonance calculated, and a negative one means that the step gives out energy. Single points in PySCF, in a triple-zeta basis with diffuse functions (quadruple zeta for CCSD(T)), on ωB97X-D3(BJ) structures, with a shared spin–orbit shift and, unless the value is vertical, zero-point energy. A member may never have been made. Each ion has the lowest form that any start reached. Other isomers weren't searched for, and may lie lower. The check that follows covers only the members that are marked as within it. On 16 measured thresholds of dissociative ionisation (of halomethanes, three hydrides and three carbonyls), ωB97M-V is off by a mean of 0.25 eV (2.1%), which passes the limit of 3% that was set beforehand, as do its trends."], "members": [{"member": "e⁻ + MnF → Mn⁺ + F + 2 e⁻", "ωB97M-V": 11.96, "PBE0-D3(BJ)": 11.86, "r²SCAN-D4": 12.13, "B2GP-PLYP-D3(BJ)": 11.86, "CCSD(T)": 12.02}, {"member": "e⁻ + MnOF → MnO⁺ + F + 2 e⁻", "note": "In ωB97M-V, MnOF is a mixture of spins (⟨S²⟩ is 6.76, against 6.00 for a pure quintet), and no energy is corrected for that. In ωB97M-V, MnO⁺ is a mixture of spins (⟨S²⟩ is 6.81, against 6.00 for a pure quintet), and no energy is corrected for that.", "ωB97M-V": 13.42, "PBE0-D3(BJ)": 13.35, "r²SCAN-D4": 13.59, "B2GP-PLYP-D3(BJ)": 13.39, "CCSD(T)": 13.54}, {"member": "e⁻ + MnO2F → MnO2⁺ + F + 2 e⁻", "note": "The methods disagree on the spin of MnO2F: the singlet is lower in B2GP-PLYP-D3(BJ), by up to 0.84 eV. The relaxed MnO2F is taken as the triplet in every method. The methods disagree on the spin of MnO2⁺: the singlet is lower in B2GP-PLYP-D3(BJ), by up to 2.97 eV. The relaxed MnO2⁺ is taken as the triplet in every method. Its own record has more doubts.", "ωB97M-V": 14.55, "PBE0-D3(BJ)": 14.51, "r²SCAN-D4": 14.77, "CCSD(T)": 14.62}]}, {"quantity": "the threshold at 0 K of dissociative attachment, with the electron on what remains, in eV", "methods_and_checks": ["A threshold is the least energy that an electron has to bring for the parts at rest, with no barrier or resonance calculated, and a negative one means that the step gives out energy. Single points in PySCF, in a triple-zeta basis with diffuse functions (quadruple zeta for CCSD(T)), on ωB97X-D3(BJ) structures, with a shared spin–orbit shift and, unless the value is vertical, zero-point energy. A member may never have been made. Each ion has the lowest form that any start reached. Other isomers weren't searched for, and may lie lower. Thresholds of attachment aren't checked against measurements."], "members": [{"member": "e⁻ + MnOF → MnO⁻ + F", "note": "In ωB97M-V, MnOF is a mixture of spins (⟨S²⟩ is 6.76, against 6.00 for a pure quintet), and no energy is corrected for that. In the reference determinant of CCSD(T), MnO⁻ is a mixture of spins (⟨S²⟩ is 6.64, against 6.00 for a pure quintet), which makes CCSD(T) and B2GP-PLYP-D3(BJ) less sure.", "ωB97M-V": 3.45, "PBE0-D3(BJ)": 3.55, "r²SCAN-D4": 3.54, "B2GP-PLYP-D3(BJ)": 3.51, "CCSD(T)": 3.51}, {"member": "e⁻ + MnO2F → MnO2⁻ + F", "note": "The methods disagree on the spin of MnO2F: the singlet is lower in B2GP-PLYP-D3(BJ), by up to 0.84 eV. The relaxed MnO2F is taken as the triplet in every method. ωB97M-V is 0.63 eV from CCSD(T) for this value, so the main value is unsure. Its own record has more doubts.", "ωB97M-V": 1.72, "PBE0-D3(BJ)": 1.77, "r²SCAN-D4": 2.53, "B2GP-PLYP-D3(BJ)": 2.32, "CCSD(T)": 2.35}], "agreement": {"margin": 0.05, "all methods": {"on_each_member's_sign": {"agree": 2, "disagree": 0}, "on_each_pair's_order": {"agree": 1, "disagree": 0}}, "PBE0-D3(BJ) against ωB97M-V": {"on_each_member's_sign": {"agree": 2, "disagree": 0}, "on_each_pair's_order": {"agree": 1, "disagree": 0}, "mean_difference": 0.075, "mean_absolute_difference_as_percent_of_the_mean_size": 2.9, "mean_absolute_difference_in_changes_between_members_as_percent_of_their_mean_size": 2.9}, "r²SCAN-D4 against ωB97M-V": {"on_each_member's_sign": {"agree": 2, "disagree": 0}, "on_each_pair's_order": {"agree": 1, "disagree": 0}, "mean_difference": 0.45, "mean_absolute_difference_as_percent_of_the_mean_size": 17.4, "mean_absolute_difference_in_changes_between_members_as_percent_of_their_mean_size": 41.6}, "B2GP-PLYP-D3(BJ) against ωB97M-V": {"on_each_member's_sign": {"agree": 2, "disagree": 0}, "on_each_pair's_order": {"agree": 1, "disagree": 0}, "mean_difference": 0.33, "mean_absolute_difference_as_percent_of_the_mean_size": 12.8, "mean_absolute_difference_in_changes_between_members_as_percent_of_their_mean_size": 31.2}, "CCSD(T) against ωB97M-V": {"on_each_member's_sign": {"agree": 2, "disagree": 0}, "on_each_pair's_order": {"agree": 1, "disagree": 0}, "mean_difference": 0.345, "mean_absolute_difference_as_percent_of_the_mean_size": 13.3, "mean_absolute_difference_in_changes_between_members_as_percent_of_their_mean_size": 32.9}}}]}